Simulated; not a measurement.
{"material": "amorphous SiO₂/largely crystalline HfO₂ with an oxide layer of 50% Ge and 50% Y", "family": "dipole layers between amorphous silica and largely crystalline hafnia", "design": {"dopant": "Y", "codopant": "Ge", "share": 50}, "added_cations_1e14_per_cm2": {"Ge": 3.63, "Y": 3.63}, "method": "Learned potentials made this structure. NEP89 quenched the two films, and PET-MAD relaxed them, and then, with every mass set to 25 u, melted the middle of the stack at 5000 K, held it at 3200 K for 4.5 ps, cooled it to 1400 K in 9 ps and then to 100 K, and relaxed it. r²SCAN at 500 eV (PAW, Γ point, dipole correction) then relaxed it for up to 12 steps, towards 0.12 eV/Å. Atoms tagged 0 stayed where the potentials put them, and those tagged 2 moved as one body. The undoped stacks' and crystalline oxides' values were calculated beforehand in the DFT code, with the same PAW files. A threshold shift is the vacuum step of a blank, which is the same stack with a layer of HfO₂, less this stack's.", "check_against_measurements": "This method missed its check: for six elements, differences between mean shifts were 0.32 V off, where 0.25 was allowed and predicting no change gives 0.44. That supports a large change's direction, and not its size. The other quantities are unchecked. No measured shift was compared for Ge. Measured with Y alone, in other stacks: −0.14 V for 0.1 nm of its oxide, and −0.22 V for 0.7 nm (Zheng et al., IEEE Transactions on Electron Devices, 2022).", "limits": "There is no silicon channel, gate metal or fixed charge, and the layer was put at the interface by hand. The potentials have no explicit long-range electrostatics. PET-MAD's energies favour large dipoles more than r²SCAN's do, so it probably exaggerates differences between layers. The slab's free faces can set its gap. The melt's height is fixed by an assumed volume for each oxide, which the added thickness mostly repeats.", "note": "This is one small glass. Its step scatters from glass to glass by 0.6 to 1.2 V, depending on the layer, so only the mean of many is a prediction. A state's shares are as the DFT code divides it among the atoms, and another division would give other shares.", "zero_of_the_shifts": "The blank only adds HfO₂ to HfO₂, which should shift nothing, yet its vacuum step lies 0.26 ± 0.05 V from that of the stack with no layer, for an unknown cause. So the zero of these shifts is unsure by about that much, and those from the blank were mostly more negative than the measured ones. This layer's mean shift is negative from the blank and positive from the stack with no layer, so the calculation doesn't show which way it moves a threshold.", "threshold_shift_of_all_cells_V": {"mean": -0.162, "standard_error": 0.073, "cells": 127, "mean_from_the_stack_with_no_layer": 0.098}, "r2SCAN": {"vacuum_step_hafnia_less_silica_eV": -0.748, "slab_gap_eV": 3.876, "highest_filled_state_shares": {"Si": 0.0, "O": 0.95, "Hf": 0.05, "Y": 0.0, "Ge": 0.0}, "lowest_empty_state_shares": {"Si": 0.1, "O": 0.6, "Hf": 0.01, "Y": 0.01, "Ge": 0.28}, "threshold_shift_V": -0.103, "largest_force_left_eV_per_angstrom": 0.045, "dopants": {"Ge": {"effective_coordination_number": 4.17, "oxygen_bond_angstrom": 1.771, "share_of_its_oxygens_on_Si": 0.71, "share_of_its_oxygens_on_Hf": 0.24}, "Y": {"effective_coordination_number": 5.47, "oxygen_bond_angstrom": 2.254, "share_of_its_oxygens_on_Si": 0.38, "share_of_its_oxygens_on_Hf": 0.5}}, "Si_O_Si_bridges": 39, "oxygens_on_one_Si": 18, "O_O_bonds": 0}, "structure_from_the_learned_potentials": {"cell_angstrom": [10.5, 10.5, 29.0], "elements": "Si O Si O O O O O O Si O O O O Si Si O Si O Si O O O O Si O Si Si O O Si O O Si Si Si O O O Si O Si O O O Si Si Si Si O O O O O O O O O O O Si Si O O Si O O Si O O O O O O O Hf Hf O O Hf O O O Hf O O Hf O Hf O O Hf O Hf O O Hf Hf O O Hf O O Hf O O O O Hf Hf Hf O O O O O Hf O Hf O O O O O O O O Hf Hf O O O Hf Hf Hf O O O O O O Hf Hf O Y O O O O O O O Y Ge O Ge Y Ge O O O Y O O Ge O", "tags": "0001010000110101000111100111100111110110010100100001100100011101111000111121211111212121212121111122121121212222111221222221121112212212122212221111111111111111111111", "positions_angstrom": [[9.522, 5.212, 6.378], [1.116, 10.161, 7.589], [8.882, 2.516, 6.372], [1.29, 0.045, 11.512], [2.77, 6.05, 5.546], [9.055, 0.366, 10.648], [8.828, 3.955, 5.595], [6.67, 3.954, 8.944], [2.35, 8.626, 5.664], [1.227, 9.735, 5.999], [1.773, 6.898, 15.243], [0.064, 4.883, 12.007], [7.623, 1.512, 6.104], [4.584, 8.253, 10.082], [9.323, 7.994, 6.318], [3.202, 4.485, 9.159], [2.025, 3.406, 5.284], [4.542, 7.228, 8.829], [2.175, 1.933, 7.334], [2.879, 0.665, 11.175], [6.505, 10.043, 10.255], [0.503, 1.517, 9.431], [2.791, 1.965, 12.084], [5.944, 7.46, 8.01], [6.15, 8.318, 6.63], [4.146, 10.305, 11.652], [5.348, 9.246, 11.114], [9.9, 7.736, 9.427], [2.872, 0.621, 9.55], [8.635, 5.38, 7.746], [1.447, 2.0, 5.877], [5.902, 8.765, 12.508], [6.208, 2.389, 10.938], [9.23, 9.94, 14.477], [0.161, 4.831, 10.407], [10.471, 1.099, 10.89], [1.71, 0.561, 5.156], [4.166, 3.197, 9.484], [5.249, 4.147, 13.071], [3.375, 7.465, 6.114], [9.518, 6.581, 5.536], [9.516, 4.512, 13.23], [7.717, 8.217, 6.21], [4.123, 5.795, 9.504], [3.365, 7.484, 7.74], [2.111, 4.739, 6.26], [2.751, 7.433, 14.13], [8.258, 4.146, 8.721], [6.875, 0.624, 7.271], [3.033, 4.495, 7.555], [9.944, 7.774, 7.824], [9.288, 5.806, 14.111], [0.132, 2.189, 12.033], [5.924, 9.937, 6.723], [8.842, 2.826, 7.969], [0.46, 8.56, 10.366], [4.935, 7.755, 5.659], [0.576, 4.932, 6.758], [10.242, 9.147, 5.63], [10.334, 6.267, 9.804], [8.02, 9.966, 9.708], [5.725, 2.71, 9.408], [5.98, 1.523, 8.263], [8.476, 8.405, 9.829], [3.928, 4.689, 13.866], [9.27, 4.06, 9.998], [4.823, 1.448, 15.636], [1.67, 0.915, 8.486], [10.326, 1.927, 6.0], [8.086, 10.448, 8.116], [1.7, 4.42, 9.894], [1.949, 8.023, 12.786], [1.844, 1.874, 14.813], [10.477, 1.275, 17.828], [1.392, 4.623, 23.839], [1.271, 10.043, 18.412], [8.397, 6.068, 22.309], [6.586, 1.686, 13.647], [10.095, 8.895, 18.251], [10.27, 7.386, 19.605], [8.233, 6.75, 16.866], [1.412, 0.822, 20.085], [6.64, 2.232, 21.833], [10.058, 2.202, 19.644], [1.386, 2.179, 23.777], [3.165, 6.001, 18.28], [3.141, 3.475, 23.416], [1.36, 6.158, 20.165], [6.642, 3.482, 23.42], [1.402, 3.643, 16.816], [4.895, 9.873, 23.836], [3.12, 2.028, 19.579], [10.139, 7.475, 21.818], [3.274, 7.579, 19.661], [8.883, 3.495, 16.321], [4.937, 8.672, 19.488], [10.487, 2.415, 16.005], [3.258, 2.366, 16.281], [6.645, 10.202, 22.023], [8.398, 9.88, 23.834], [6.694, 0.27, 19.408], [3.145, 4.946, 22.024], [4.783, 6.818, 16.415], [6.475, 7.282, 19.778], [10.142, 10.201, 22.012], [4.007, 4.235, 15.479], [3.14, 2.225, 21.828], [1.428, 3.307, 19.702], [4.895, 0.816, 22.314], [10.145, 8.728, 23.402], [1.393, 0.813, 22.301], [10.134, 2.229, 21.822], [4.87, 1.057, 20.069], [9.11, 3.767, 19.054], [6.461, 3.929, 16.847], [8.393, 2.187, 23.785], [4.895, 6.064, 22.312], [7.178, 0.741, 17.606], [3.146, 8.727, 23.406], [6.655, 7.48, 21.827], [3.149, 7.473, 21.823], [3.147, 10.198, 22.015], [4.889, 4.625, 23.844], [6.389, 5.71, 18.508], [5.62, 9.329, 16.345], [1.395, 7.432, 23.771], [3.784, 3.392, 18.142], [1.56, 4.852, 18.457], [8.108, 4.912, 17.702], [8.405, 7.436, 23.784], [6.644, 4.952, 22.03], [9.561, 0.956, 14.943], [8.393, 0.82, 22.307], [1.394, 6.059, 22.305], [4.831, 5.093, 17.319], [4.888, 2.182, 23.79], [8.422, 0.987, 20.168], [4.9, 7.432, 23.782], [8.394, 4.63, 23.841], [10.144, 4.946, 22.02], [4.77, 6.272, 20.317], [6.65, 8.73, 23.412], [10.14, 3.476, 23.412], [1.396, 9.873, 23.826], [7.862, 8.946, 16.895], [7.431, 8.949, 19.086], [3.828, 6.306, 13.668], [8.458, 6.532, 20.092], [1.522, 8.682, 19.871], [8.104, 3.836, 12.723], [10.486, 6.016, 17.972], [2.723, 1.04, 17.809], [5.508, 10.129, 14.16], [1.509, 2.712, 13.206], [0.021, 3.485, 14.107], [0.681, 8.905, 12.055], [7.024, 2.079, 15.869], [6.531, 3.035, 12.566], [2.512, 4.155, 13.3], [7.622, 9.854, 14.724], [9.829, 9.454, 13.001], [10.21, 6.759, 15.756], [3.577, 8.746, 14.76], [9.778, 8.883, 15.568], [4.147, 8.428, 16.482], [2.848, 8.738, 17.653]]}, "structure_after_r2SCAN": {"cell_angstrom": [10.5, 10.5, 29.0], "elements": "Si O Si O O O O O O Si O O O O Si Si O Si O Si O O O O Si O Si Si O O Si O O Si Si Si O O O Si O Si O O O Si Si Si Si O O O O O O O O O O O Si Si O O Si O O Si O O O O O O O Hf Hf O O Hf O O O Hf O O Hf O Hf O O Hf O Hf O O Hf Hf O O Hf O O Hf O O O O Hf Hf Hf O O O O O Hf O Hf O O O O O O O O Hf Hf O O O Hf Hf Hf O O O O O O Hf Hf O Y O O O O O O O Y Ge O Ge Y Ge O O O Y O O Ge O", "tags": "0001010000110101000111100111100111110110010100100001100100011101111000111121211111212121212121111122121121212222111221222221121112212212122212221111111111111111111111", "positions_angstrom": [[9.522, 5.212, 6.378], [1.116, 10.161, 7.589], [8.882, 2.516, 6.372], [1.332, 0.027, 11.51], [2.77, 6.05, 5.546], [9.056, 0.365, 10.645], [8.828, 3.955, 5.595], [6.67, 3.954, 8.944], [2.35, 8.626, 5.664], [1.227, 9.735, 5.999], [1.768, 6.721, 14.907], [0.079, 4.842, 11.994], [7.623, 1.512, 6.104], [4.517, 8.296, 10.023], [9.323, 7.994, 6.318], [3.213, 4.489, 9.157], [2.025, 3.406, 5.284], [4.542, 7.228, 8.829], [2.175, 1.933, 7.334], [2.921, 0.646, 11.119], [6.509, 10.016, 10.209], [0.503, 1.499, 9.416], [2.815, 2.0, 11.914], [5.944, 7.46, 8.01], [6.15, 8.318, 6.63], [4.19, 10.304, 11.624], [5.348, 9.222, 11.049], [9.94, 7.765, 9.412], [2.892, 0.566, 9.5], [8.635, 5.38, 7.746], [1.447, 2.0, 5.877], [5.897, 8.614, 12.383], [6.242, 2.295, 10.864], [9.292, 9.711, 14.248], [0.176, 4.845, 10.4], [10.49, 1.058, 10.872], [1.71, 0.561, 5.156], [4.172, 3.198, 9.466], [5.288, 3.992, 12.946], [3.375, 7.465, 6.114], [9.518, 6.581, 5.536], [9.523, 4.393, 13.182], [7.717, 8.217, 6.21], [4.147, 5.792, 9.498], [3.365, 7.484, 7.74], [2.111, 4.739, 6.26], [2.83, 7.279, 13.891], [8.258, 4.146, 8.721], [6.875, 0.624, 7.271], [3.033, 4.495, 7.555], [9.944, 7.774, 7.824], [9.212, 5.661, 14.067], [0.158, 2.184, 11.959], [5.924, 9.937, 6.723], [8.842, 2.826, 7.969], [0.584, 8.642, 10.172], [4.935, 7.755, 5.659], [0.576, 4.932, 6.758], [10.242, 9.147, 5.63], [10.344, 6.32, 9.891], [8.035, 9.962, 9.706], [5.725, 2.705, 9.386], [5.98, 1.523, 8.263], [8.524, 8.418, 9.85], [3.974, 4.554, 13.724], [9.291, 4.084, 9.971], [4.852, 1.196, 15.446], [1.67, 0.915, 8.486], [10.326, 1.927, 6.0], [8.086, 10.448, 8.116], [1.708, 4.448, 9.87], [2.136, 7.925, 12.511], [1.901, 1.69, 14.57], [10.459, 0.918, 17.547], [1.368, 4.223, 23.544], [1.265, 9.694, 18.125], [8.373, 5.668, 22.014], [6.636, 1.501, 13.506], [10.099, 8.51, 17.954], [10.248, 7.028, 19.335], [8.242, 6.513, 16.698], [1.398, 0.438, 19.797], [6.616, 1.832, 21.538], [10.035, 1.826, 19.375], [1.362, 1.78, 23.481], [3.099, 5.687, 17.985], [3.117, 3.075, 23.12], [1.33, 5.797, 19.895], [6.618, 3.082, 23.124], [1.438, 3.315, 16.61], [4.871, 9.474, 23.54], [3.102, 1.671, 19.317], [10.115, 7.075, 21.523], [3.26, 7.235, 19.384], [8.908, 3.191, 16.121], [4.928, 8.315, 19.197], [10.508, 2.131, 15.792], [3.282, 2.102, 16.073], [6.621, 9.802, 21.727], [8.374, 9.48, 23.538], [6.668, -0.078, 19.166], [3.121, 4.546, 21.728], [4.85, 6.568, 16.298], [6.473, 6.937, 19.498], [10.118, 9.801, 21.716], [4.013, 4.02, 15.304], [3.116, 1.825, 21.532], [1.41, 2.927, 19.453], [4.871, 0.417, 22.018], [10.121, 8.329, 23.106], [1.369, 0.414, 22.005], [10.11, 1.829, 21.526], [4.83, 0.677, 19.793], [9.098, 3.394, 18.817], [6.488, 3.7, 16.552], [8.369, 1.787, 23.49], [4.871, 5.665, 22.017], [7.196, 0.457, 17.4], [3.122, 8.328, 23.11], [6.631, 7.08, 21.532], [3.125, 7.074, 21.528], [3.123, 9.798, 21.72], [4.865, 4.226, 23.548], [6.428, 5.313, 18.319], [5.676, 9.088, 16.174], [1.371, 7.032, 23.476], [3.807, 3.082, 17.947], [1.548, 4.492, 18.246], [8.161, 4.644, 17.483], [8.381, 7.036, 23.488], [6.62, 4.553, 21.734], [9.686, 0.732, 14.599], [8.369, 0.421, 22.012], [1.37, 5.66, 22.01], [4.853, 4.8, 17.136], [4.864, 1.783, 23.494], [8.423, 0.599, 19.894], [4.876, 7.033, 23.486], [8.37, 4.23, 23.545], [10.12, 4.547, 21.724], [4.746, 5.906, 20.006], [6.626, 8.33, 23.116], [10.116, 3.076, 23.116], [1.372, 9.474, 23.531], [7.917, 8.693, 16.674], [7.433, 8.615, 18.844], [3.955, 6.171, 13.511], [8.449, 6.148, 19.797], [1.496, 8.314, 19.581], [8.152, 3.673, 12.639], [10.442, 5.618, 17.725], [2.698, 0.732, 17.522], [5.559, 9.944, 14.044], [1.546, 2.678, 13.081], [0.073, 3.407, 14.041], [0.814, 8.813, 11.889], [7.062, 1.837, 15.705], [6.58, 2.89, 12.492], [2.525, 4.13, 13.153], [7.693, 9.655, 14.527], [9.878, 9.171, 12.787], [10.278, 6.575, 15.626], [3.629, 8.554, 14.603], [9.851, 8.69, 15.362], [4.214, 8.175, 16.301], [2.859, 8.442, 17.408]]}, "run_times": ["melt and quench of 2 cells with the learned potential PET-MAD, 64 runs (166 atoms): 2,985 to 5,822 s each on 4 vCPUs (AMD EPYC, Intel Xeon).", "r²SCAN relaxation, 128 runs (166 atoms): 103 to 894 s each on 16 vCPUs (AMD EPYC, Intel Xeon).", "HSE06 single point, 4 runs (166 atoms): 470 to 863 s each on 16 vCPUs (AMD EPYC, Intel Xeon)."]}